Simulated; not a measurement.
{"formula": "Na3BiO3", "space_group": "I-43m", "property": "dielectric response", "method": {"name": "r²SCAN perturbation theory, at 0 K", "program": "dft", "known_error": "In our tests of r²SCAN on salts of Pb or Bi, without spin–orbit coupling, the static permittivity was typically 17% from the measured one and up to 68% (12 crystals), and no electronic permittivity under 10 was compared with a measurement."}, "notes": ["The indices and the reflectance, at normal incidence, hold well below the gap and above the vibrations, and the polarisability is by Clausius and Mossotti's relation.", "Tensors have x along a and y in the plane of a and b, and a Born tensor is that of the atom at its site's listed position, with a row for each direction of the field.", "The listed frequencies are harmonic, at Γ and transverse, with each degenerate set given once. Stability away from Γ wasn't calculated.", "The static permittivity is for a cell that keeps its shape, so it leaves out any part from a piezoelectric strain.", "The remaining notes are on the crystal's structure and ground state.", "With spin–orbit coupling a gap in r²SCAN is usually too narrow, so it needn't be nearer the real one than the gap without."], "caution": "The crystal's structure or ground state is in some doubt; see the notes after the results.", "values": {"static_permittivity": 6.65, "electronic_permittivity": 3.33, "ionic_permittivity": 3.33, "refractive_index": 1.82, "principal_refractive_indices": [1.824, 1.824, 1.824], "birefringence": 0.0, "reflectance_below_the_gap": 0.085, "electronic_polarisability_Å3_per_formula_unit": 11.5, "static_permittivity_tensor": [[6.65, 0, 0], [0, 6.65, 0], [0, 0, 6.65]], "electronic_permittivity_tensor": [[3.33, 0, 0], [0, 3.33, 0], [0, 0, 3.33]], "born_charges_e": [{"site": "Na", "mean": 1.07, "tensor": [[1.03, 0.15, 0.04], [0.15, 1.03, 0.04], [0.15, 0.15, 1.15]]}, {"site": "Bi", "mean": 2.03, "tensor": [[2.03, -0.09, -0.09], [-0.09, 2.03, -0.09], [-0.09, -0.09, 2.03]]}, {"site": "O", "mean": -1.75, "tensor": [[-1.26, -0.03, -0.09], [-0.03, -1.26, -0.09], [0.01, 0.01, -2.73]]}], "infrared_active_frequencies_cm-1": [78, 140, 176, 197, 203, 227, 247, 294, 331, 539, 598], "permittivity_that_each_adds": [0.03, 0.17, 0.07, 0.11, 0.19, 0.87, 0.29, 0.85, 0.02, 0.63, 0.1], "other_optical_frequencies_cm-1": [65, 82, 90, 141, 149, 156, 179, 179, 195, 205, 209, 227, 235, 240, 250, 256, 266, 312, 320, 326, 567, 572, 630], "highest_polar_longitudinal_frequency_cm-1": 625}, "structure": {"cell": {"a": 9.606}, "sites": [["Na", "24g", 0.1229, 0.1229, 0.4021], ["Bi", "8c", 0.3575, 0.3575, 0.3575], ["O", "24g", 0.1289, 0.1289, 0.6436]], "relaxed_in": "r²SCAN", "starting_structure": "a calculated one from the Materials Project"}, "ground_state": {"method": "r²SCAN", "program": "dft", "energy_above_hull_meV_per_atom": 0, "magnetic_order": "none"}, "notes_on_the_results": {"notes": ["Of the 3.33 that the ions add to the mean permittivity, 0.87 comes from the vibration at 227 cm⁻¹ (kinetic energy 68% O and 31% Na), 0.85 from that at 294 cm⁻¹ (89% O) and 0.63 from that at 539 cm⁻¹ (93% O). The lowest vibration that adds 0.1 or more is at 140 cm⁻¹ (60% Na, 22% Bi and 19% O), and adds 0.17. The polar vibrations' mean frequency, weighted by what each adds and taken over inverse squares, is 251 cm⁻¹. That leaves out those under 140 cm⁻¹, which together add only 0.03.", "The lowest optical vibration's kinetic energy is 85% Bi and 11% O, and the highest one's 96% O.", "The remaining notes are on the crystal's structure and ground state.", "Learned potentials relaxed some other structures of this formula and put them higher, and DFT didn't calculate them, so one may still be lower.", "Without spin–orbit coupling, a wide gap in r²SCAN of an oxide of Bi is typically within about 10% of the measured edge of absorption."]}, "run_times": {"this_property": ["r²SCAN DFPT Γ-point phonons, permittivity and Born charges with their ground state (28 atoms, 3×3×3 k-mesh, further k-points of its own for the field's response): 87 s on 16 vCPUs (Intel Xeon)."]}}